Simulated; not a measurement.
{"formula": "Ca5Ag3", "space_group": "I4/mcm", "property": "electron–phonon coupling and superconductivity", "method": {"name": "An attempt at harmonic phonons and their coupling to the electrons by linear response in r²SCAN, without spin–orbit coupling", "program": "dft", "known_error": "In our tests, several metals that have been made had an imaginary phonon in PBEsol, and of the 48 that didn't, three had one in r²SCAN."}, "structure": {"cell": {"a": 7.951, "c": 14.966}, "sites": [["Ca", "4c", 0, 0, 0], ["Ca", "16l", 0.1692, 0.6692, 0.1451], ["Ag", "4a", 0, 0, 0.25], ["Ag", "8h", 0.3752, 0.8752, 0]], "relaxed_in": "r²SCAN", "starting_structure": "a measured one from the Crystallography Open Database"}, "values": {"electron_phonon_coupling_lambda": null, "superconducting_temperature_K": null}, "ground_state": {"method": "r²SCAN", "program": "dft", "energy_above_hull_meV_per_atom": 0, "magnetic_order": "none"}, "notes_on_the_results": {"notes": ["No value is given. In r²SCAN it has an imaginary harmonic phonon, of 1.7i meV at q = (0, 0, 1) in the reciprocal axes of the cell that is given, which is small enough to be an error of the meshes or the functional. In that phonon, Ca has 79% of the atoms' mean square displacement and Ag 21%. That displacement is 67% along c and 33% in the plane of a and b. Of the mean square motion between Ca and its nearest neighbours (Ag), 3% is along the bonds and the rest across them. There were 2 runs, in which the phonons' mesh, the k-points and the Fermi surface's mesh stood for supercells of the following widths. At 11, 34 and 90 Å, a calculated phonon was imaginary, at 1.8i meV. At 11, 45 and 90 Å, a calculated phonon was imaginary, at 1.7i meV."]}, "run_times": {"this_property": ["r²SCAN single point, 2 runs (16 atoms): 10 s (3×3×3 k-mesh) and 30 s (200 k-points) on 4 vCPUs (AMD EPYC).", "r²SCAN relaxation (16 atoms, 5×5×5 k-mesh, 2 steps): 11 s on 16 vCPUs (AMD EPYC).", "r²SCAN DFPT electron–phonon coupling with its ground state, Boltzmann resistivity and Eliashberg equations, stopped early after an imaginary phonon, 2 runs (16 atoms, 4-point q-mesh): 39 min (108 k-points) and 70 min (256 k-points) on 60 vCPUs (AMD EPYC).", "Together these used 109 vCPU-hours."]}}